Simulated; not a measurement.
{"formula": "PrOs4Sb12", "space_group": "Im-3", "property": "Bader charges", "method": {"name": "r²SCAN, with Bader's analysis of the density", "program": "our DFT code", "known_error": "In our tests on ten compounds of lanthanides with 4f in the core, our DFT code's charge on the lanthanide was 0.03 to 0.08 e higher than VASP's, and no other element's differed by more."}, "notes": ["A Bader charge is not an oxidation state: in a salt it's usually smaller, and in an alloy it also counts how the atoms share the space.", "Our own script averages the atoms' charges, and gives any maximum of the density on a bond between two like atoms of a non-metal or metalloid to those atoms.", "Electrons between the atoms, as in an electride, count as an atom's unless the density has a maximum there.", "The values leave out spin–orbit coupling.", "The remaining notes are on the crystal's structure and ground state.", "Pr is calculated as trivalent, with its 4f electrons held in the core, so their moment and levels are left out. Its PAW file is pslibrary's, regenerated with an added f projector that was set by agreement with VASP.", "The ground state's values with spin–orbit coupling are our DFT code's without it, plus the changes that VASP finds in r²SCAN, since our DFT code can't add it with our PAW files that hold 4f electrons in the core."], "structure": {"cell": {"a": 9.365}, "sites": [["Pr", "2a", 0, 0, 0], ["Os", "8c", 0.25, 0.25, 0.25], ["Sb", "24g", 0, 0.1567, 0.34]], "relaxed_in": "r²SCAN", "starting_structure": "a calculated one from the Materials Project"}, "values": {"mean_charges_e": {"Pr": 1.63, "Os": -0.71, "Sb": 0.1}, "mean_basin_volumes_Å3": {"Pr": 22.7, "Os": 21.7, "Sb": 25.1}}, "ground_state": {"method": "r²SCAN", "program": "our DFT code", "energy_above_hull_meV_per_atom": 0, "magnetic_order_without_4f_moments": "none"}, "notes_on_the_results": {"notes": ["The remaining notes are on the crystal's structure and ground state.", "The ground state's Fermi level lies about 0.6 eV below a gap of about 0.4 eV, with 1 hole between them for every 17 atoms."]}, "run_times": {"this_property": ["Our DFT code, r²SCAN single point with Bader charges (17 atoms, 6×6×6 k-mesh): 41 s on 4 vCPUs (AMD EPYC)."]}}